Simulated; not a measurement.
{"formula": "Pd3Pt2Zn3", "space_group": "Immm", "property": "orbital make-up of the electronic states", "method": {"name": "r²SCAN, with Löwdin's projections of the states", "program": "our DFT code", "known_error": "In our tests on 61 crystals, our DFT code and VASP agreed within 0.05 eV on a centre and 1 point on a share nine times in ten, but another choice of orbitals often changes a share by 10 to 60% of itself, and typically moves a centre by 0.1 eV, or by 0.3 for an early metal's d and 0.7 for a metal's p."}, "notes": ["Our DFT code projects the states on free atoms' orbitals, made orthogonal by Löwdin's method, and our own script averages over energy, so counts and shares are approximate.", "A shell's centre is the mean energy of the middle 80% of its filled states, over all its element's atoms, and its marks are the means around their 10% and 90% points. Its count includes its share of the bonds, so a formally empty shell has one too.", "In our tests against measurement (in arXiv:1505.05245 and arXiv:2007.11150), r²SCAN put the d states of Zn and Cd 1.6 to 3.2 eV too high.", "Energies are from the Fermi level, and states are counted down to −12 eV, or −17 for Zn 3d. A shell may have gaps between its marks, so its centre is a mean and needn't be a level. Weight in a distant band can pull a mark far out, and the centre too.", "Densities of states are of both spins, and are converged to about 5%, except beside narrow peaks and in dips. Those at the Fermi level are averaged over about 0.1 eV, so beside a steep edge they take in its tail.", "These states are calculated without spin–orbit coupling, which would split Pt 5d."], "caution": "Some of these results are doubtful; see the notes after them.", "structure": {"cell": {"a": 3.593, "b": 4.069, "c": 15.79}, "sites": [["Pd", "2a", 0, 0, 0], ["Pd", "4j", 0.5, 0, 0.3791], ["Pt", "4i", 0, 0, 0.2441], ["Zn", "2c", 0.5, 0.5, 0], ["Zn", "4j", 0.5, 0, 0.1266]], "relaxed_in": "r²SCAN", "starting_structure": "a calculated one from the Alexandria database"}, "values": {"filled_shells": {"Pd 4d": {"electrons_per_atom": 9.5, "centre_eV": -2.99, "lower_mark_eV": -5.2, "upper_mark_eV": -1.3}, "Pt 5d": {"electrons_per_atom": 9.2, "centre_eV": -3.11, "lower_mark_eV": -5.7, "upper_mark_eV": -0.9}, "Zn 3d": {"electrons_per_atom": 10.0, "centre_eV": -7.31, "lower_mark_eV": -7.6, "upper_mark_eV": -6.4}}, "states_at_the_fermi_level_per_eV_per_atom": 0.35, "mean_states_per_eV_per_atom_in_ranges_from_the_fermi_level": {"−1.5 to 0 eV": 0.8, "−0.3 to 0 eV": 0.4, "0 to 0.3 eV": 0.42, "0 to 1.5 eV": 0.31}, "shares_at_the_fermi_level_percent": {"Pt 5d": 27, "Pd 4d": 27, "Zn 3d": 1, "the rest": 45}, "states_at_the_fermi_level_per_eV_per_atom_of_its_element": {"Pd 4d": 0.25, "Pt 5d": 0.38, "Zn 3d": 0.009}}, "ground_state": {"method": "r²SCAN", "program": "our DFT code", "energy_above_hull_meV_per_atom": 57, "magnetic_order": "none"}, "notes_on_the_results": {"notes": ["Within 1.5 eV of the Fermi level the density of states, per eV and atom and averaged over about 0.1 eV, is highest (1.32) at −1.30 eV. Within 1.5 eV of the Fermi level it is lowest (0.21) at the upper end of that range.", "The rest of the states lies in shells that aren't named, such as most elements' outer s, or in no orbital, as between the atoms. At the Fermi level it is so large that the named shells are a poor description. Most metals' empty p shells aren't projected on, so their neighbours' counts and shares take in part of that weight."]}, "run_times": {"this_property": ["Our DFT code, r²SCAN single point with density of states (8 atoms, 10×10×10 k-mesh, 19×19×19 k-mesh for the density of states): 46 s on 16 vCPUs (AMD EPYC)."]}}